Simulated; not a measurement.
{"formula": "La3Ni3Zn", "space_group": "Cmcm", "property": "orbital make-up of the electronic states", "method": {"name": "r²SCAN, with Löwdin's projections of the states", "program": "our DFT code", "known_error": "In our tests on 61 crystals, our DFT code and VASP agreed within 0.05 eV on a centre and 1 point on a share nine times in ten, but another choice of orbitals often changes a share by 10 to 60% of itself, and typically moves a centre by 0.1 eV, or by 0.3 for an early metal's d and 0.7 for a metal's p."}, "notes": ["Our DFT code projects the states on free atoms' orbitals, made orthogonal by Löwdin's method, and our own script averages over energy, so counts and shares are approximate.", "A shell's centre is the mean energy of the middle 80% of its filled states, over all its element's atoms, and its marks are the means around their 10% and 90% points. Its count includes its share of the bonds, so a formally empty shell has one too.", "In our tests against measurement (in arXiv:1505.05245 and arXiv:2007.11150), r²SCAN put the d states of Zn and Cd 1.6 to 3.2 eV too high.", "Energies are from the Fermi level, and states are counted down to −12 eV, or −17 for La 5d and Zn 3d. A shell may have gaps between its marks, so its centre is a mean and needn't be a level. Weight in a distant band can pull a mark far out, and the centre too.", "Densities of states are of both spins, and are converged to about 5%, except beside narrow peaks and in dips. Those at the Fermi level are averaged over about 0.1 eV, so beside a steep edge they take in its tail.", "The rest of the states lies in shells that aren't named, such as most elements' outer s, or in no orbital, as between the atoms. Most metals' empty p shells aren't projected on, so their neighbours' counts and shares take in part of that weight.", "The d shell of La is wide enough to take in part of the neighbours' states, so its weight in the filled states and at the Fermi level can be too high.", "The f shell of La is empty in the free atom, so its count is mixed in from other states, and its weight in the filled states and at the Fermi level depends much on the projection."], "values": {"filled_shells": {"La 5d": {"electrons_per_atom": 2.5, "centre_eV": -1.98, "lower_mark_eV": -4.3, "upper_mark_eV": -0.3}, "La 4f": {"electrons_per_atom": 0.2, "centre_eV": -1.58, "lower_mark_eV": -3.0, "upper_mark_eV": -0.2}, "Ni 3d": {"electrons_per_atom": 8.9, "centre_eV": -1.86, "lower_mark_eV": -2.6, "upper_mark_eV": -1.1}, "Zn 3d": {"electrons_per_atom": 9.9, "centre_eV": -7.29, "lower_mark_eV": -7.4, "upper_mark_eV": -7.2}}, "states_at_the_fermi_level_per_eV_per_atom": 0.74, "mean_states_per_eV_per_atom_in_ranges_from_the_fermi_level": {"−1.5 to 0 eV": 1.06, "−0.3 to 0 eV": 0.79, "0 to 0.3 eV": 0.9, "0 to 1.5 eV": 1.0}, "shares_at_the_fermi_level_percent": {"La 5d": 51, "Ni 3d": 24, "La 4f": 5, "the rest": 19}, "states_at_the_fermi_level_per_eV_per_atom_of_its_element": {"La 5d": 0.89, "La 4f": 0.095, "Ni 3d": 0.41, "Zn 3d": 0.012}}, "structure": {"cell": {"a": 4.284, "b": 10.061, "c": 13.655}, "sites": [["La", "4c", 0, 0.0067, 0.25], ["La", "8f", 0, 0.2877, 0.1043], ["Ni", "4c", 0, 0.7034, 0.25], ["Ni", "8f", 0, 0.4286, 0.5829], ["Zn", "4a", 0, 0, 0]], "relaxed_in": "r²SCAN", "starting_structure": "a calculated one from the Materials Project"}, "ground_state": {"method": "r²SCAN", "program": "our DFT code", "energy_above_hull_meV_per_atom": 0, "magnetic_order": "none"}, "notes_on_the_results": {"notes": ["Within 1.5 eV of the Fermi level the density of states, per eV and atom and averaged over about 0.1 eV, is highest (2.39) at −1.35 eV. It stays above half of that from −2.73 to −1.12 eV, which reaches beyond those 1.5 eV. Within 1.5 eV of the Fermi level it is lowest (0.71) at −0.70 eV."]}, "run_times": {"this_property": ["Our DFT code, r²SCAN single point with density of states (14 atoms, 243 k-points, 1,445-point k-mesh for the density of states): 52 s on 16 vCPUs (AMD EPYC)."]}}